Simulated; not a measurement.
{"formula": "La2AgAuZn4", "space_group": "Amm2", "property": "relaxed structure and formation energy", "method": {"name": "r²SCAN", "program": "dft", "known_error": "On alloys and other crystals with few anions or none in our tests, it missed measured formation enthalpies by 0.05 eV per atom and volumes by 1.5% on average. Its competing phases and elements may have used any of our builds. Put on one zero, their energies agreed within 0.13 meV per atom in nine of ten, but about one magnetic run in fifty ended in another state."}, "notes": ["A learned potential took the relaxation's first steps, and DFT finished it. No distortion of lower symmetry was looked for, except any that an order of spins or orbitals brings, so the crystal may be unstable against one.", "The values with spin–orbit coupling rest on a further run, with no atom moved. All the others leave it out.", "The hull is built from a list of measured and predicted phases of these elements, in the same method. Most of those were relaxed by a learned potential and then loosely by DFT, which in a few left the potential's cell as it was.", "In our tests the cohesive energies of 22 transition metals missed by 0.4 eV per atom on average, and a compound carries its elements' errors in proportion.", "The states at the Fermi level are averaged over about 0.1 eV.", "A label such as La1 counts that element's sites, in the structure's order.", "The formation energy is relative to double hcp La, fcc Ag, fcc Au and hcp Zn.", "Our list of phases has no other structure of this formula, so none was compared."], "structure": {"cell": {"a": 6.847, "b": 4.705, "c": 10.269}, "sites": [["La", "2a", 0, 0, 0], ["La", "2b", 0.5, 0, 0.1919], ["Ag", "2a", 0, 0, 0.2984], ["Au", "2b", 0.5, 0, 0.8939], ["Zn", "4c", 0.185, 0, 0.7164], ["Zn", "4c", 0.3145, 0, 0.4761]], "relaxed_in": "r²SCAN", "before_relaxation": {"source": "a calculated one from the Open Quantum Materials Database", "space_group": "Amm2", "cell": {"a": 6.887, "b": 4.713, "c": 10.319}, "sites": [["La", "2a", 0, 0, 0], ["La", "2b", 0.5, 0, 0.1878], ["Ag", "2a", 0, 0, 0.298], ["Au", "2b", 0.5, 0, 0.8899], ["Zn", "4c", 0.1869, 0, 0.7151], ["Zn", "4c", 0.3124, 0, 0.473]]}}, "values": {"formation_energy_eV_per_atom": -0.45, "energy_above_hull_meV_per_atom": 34, "cohesive_energy_eV_per_atom": 2.95, "band_gap_eV": 0.0, "states_at_fermi_level_per_eV_per_atom": 0.59, "unenhanced_sommerfeld_coefficient_mJ_per_K2_per_mol_of_atoms": 1.38, "density_g_per_cm3": 8.47, "volume_Å3_per_atom": 20.68, "magnetic_order": "none", "formation_energy_with_spin_orbit_eV_per_atom": -0.459, "band_gap_with_spin_orbit_eV": 0.0, "states_at_fermi_level_with_spin_orbit_per_eV_per_atom": 0.58, "dimensions_of_bonding": 3, "is_polar": true, "nearest_neighbours_Å": {"Zn–Zn": 2.53, "Ag–Zn": 2.8, "Au–Zn": 2.8, "La–Ag": 3.06, "La–Au": 3.06}, "neighbours": {"La1": "3 Ag (1 at 3.06 and 2 at 3.13 Å), 10 Zn (2 at 3.18, 4 at 3.20 and 4 at 3.47 Å), 2 Au at 3.59 Å and 2 La at 3.95 Å", "La2": "3 Au (1 at 3.06 and 2 at 3.14 Å), 10 Zn (2 at 3.18, 4 at 3.20 and 4 at 3.47 Å), 2 Ag at 3.59 Å and 2 La at 3.95 Å", "Ag": "6 Zn (4 at 2.80 and 2 at 2.82 Å) and 5 La (1 at 3.06, 2 at 3.13 and 2 at 3.59 Å)", "Au": "6 Zn (4 at 2.80 and 2 at 2.82 Å) and 5 La (1 at 3.06, 2 at 3.14 and 2 at 3.59 Å)", "Zn1": "2 Zn at 2.53 and 2.62 Å, 2 Ag at 2.80 Å, 1 Au at 2.82 Å and 5 La (1 at 3.18, 2 at 3.20 and 2 at 3.47 Å)", "Zn2": "2 Zn at 2.54 and 2.62 Å, 2 Au at 2.80 Å, 1 Ag at 2.82 Å and 5 La (1 at 3.18, 2 at 3.20 and 2 at 3.47 Å)"}, "lowest_mixture_of_other_formulas": [{"formula": "LaZn4", "space_group": "Cmcm", "share_of_atoms": 0.444, "formation_energy_eV_per_atom": -0.372, "structure_is_from": "the Materials Project"}, {"formula": "LaAuZn", "space_group": "Pnma", "share_of_atoms": 0.375, "formation_energy_eV_per_atom": -0.725, "structure_is_by_analogy": true}, {"formula": "La14Ag51", "space_group": "P-6", "share_of_atoms": 0.156, "formation_energy_eV_per_atom": -0.253, "structure_is_from": "the Materials Project"}, {"formula": "La2Ag2Zn15", "space_group": "R-3m", "share_of_atoms": 0.025, "formation_energy_eV_per_atom": -0.282, "structure_is_from": "Alexandria"}], "energy_above_that_mixture_meV_per_atom": 34}, "notes_on_the_results": {"notes": ["No lower state came from starting with parallel or opposed spins."]}, "run_times": {"relaxation_and_ground_state": ["The learned potential PET-MAD, first guess at the structure, which DFT may not use (8 atoms): 18 s on 4 vCPUs (Intel Xeon).", "r²SCAN single point, 7 runs (8 atoms): from 13 s (192 k-points, light settings) to 31 s (576 k-points) on 4 vCPUs (AMD EPYC), summing to 2.6 min.", "r²SCAN single point, 4 runs (16 atoms, 96 k-points, spin-polarised, light settings): 19 to 22 s each on 16 vCPUs (AMD EPYC), summing to 82 s.", "r²SCAN relaxation (8 atoms, 240 k-points, 5 steps): 13 s on 16 vCPUs (AMD EPYC).", "r²SCAN single point with band energies (8 atoms, 300 k-points, bands at 262 k-points): 17 s on 16 vCPUs (AMD EPYC).", "r²SCAN single point with density of states (8 atoms, 144 k-points, 1,152-point k-mesh for the density of states): 13 s on 16 vCPUs (AMD EPYC).", "r²SCAN+SOC single point with density of states (8 atoms, 144 k-points, 1,152-point k-mesh for the density of states): 42 s on 16 vCPUs (AMD EPYC).", "Together these used 56 vCPU-minutes."]}}